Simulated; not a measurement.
{"formula": "Co4Ir3", "space_group": "I4/mmm", "property": "electric field gradients and quadrupole couplings", "method": {"name": "r²SCAN", "program": "dft", "known_error": "These runs use the DFT code's usual PAW data, as the ground state did."}, "notes": ["The gradients are for atoms at rest. Vzz is the tensor's principal value of largest size. A coupling is the size of eQVzz/h, for the isotope's tabulated quadrupole moment Q (Stone, IAEA, INDC(NDS)-0833, 2021). A site's number counts its element's sites in the structure's order.", "Spin–orbit coupling is left out, which can move the gradients at and beside Ir. In our tests it moved some heavy elements' by next to nothing, and Bi's in Bi₂Se₃ by over half.", "The gradients are those of the magnetic state, whose order, uneven filling of the orbitals or slight distortion can give a site a gradient or an asymmetry that the structure's symmetry forbids. Where it makes a site's atoms differ, the largest is given. An NQR line leaves out the hyperfine field of that order, which would split it.", "The remaining notes are on the crystal's structure and ground state.", "r²SCAN puts the magnetic metals Cr, Fe and Co too low in energy beside many of their compounds, so one that has been made can seem unstable, most of all where that element is among its competing phases.", "The magnetic orders were compared without spin–orbit coupling, which is strong on Ir, and can change which is lowest.", "r²SCAN can give a metal moments that are too large, or that the real one lacks, and can choose the wrong order."], "caution": "Some of these results are doubtful; see the notes after them.", "structure": {"cell": {"a": 2.758, "c": 23.061}, "sites": [["Co", "4e", 0, 0, 0.1347], ["Co", "4e", 0, 0, 0.4264], ["Ir", "2a", 0, 0, 0], ["Ir", "4e", 0, 0, 0.2909]], "relaxed_in": "r²SCAN", "starting_structure": "a calculated one from the Alexandria database"}, "values": {"sites": {"Co1": {"Vzz_1e21_V_per_m2": 2.27, "asymmetry": 0.0, "isotope": "59Co", "quadrupole_coupling_size_MHz": 23.1, "highest_NQR_line_MHz": 4.94}, "Co2": {"Vzz_1e21_V_per_m2": 2.57, "asymmetry": 0.0, "isotope": "59Co", "quadrupole_coupling_size_MHz": 26.1, "highest_NQR_line_MHz": 5.59}, "Ir1": {"Vzz_1e21_V_per_m2": 9.23, "asymmetry": 0.0, "Vzz_axis": "along c", "isotope": "191Ir", "quadrupole_coupling_size_MHz": 182, "highest_NQR_line_MHz": 91.0}, "Ir2": {"Vzz_1e21_V_per_m2": 3.03, "asymmetry": 0.0, "Vzz_axis": "along c", "isotope": "191Ir", "quadrupole_coupling_size_MHz": 59.8, "highest_NQR_line_MHz": 29.9}}}, "ground_state": {"method": "r²SCAN", "program": "dft", "energy_above_hull_meV_per_atom": 57, "magnetic_order": "antiferromagnetic"}, "notes_on_the_results": {"notes": ["At Ir2, a coarser mesh of k-points changes the gradient by 8%.", "By Löwdin's projections in the DFT code, Ir1's d orbitals hold 8.06 electrons, and dxy + dx²−y² − (dxz + dyz)/2 − dz² is −0.05, with z along the axis of Vzz; Ir2's d orbitals hold 7.95 electrons, and dxy + dx²−y² − (dxz + dyz)/2 − dz² is −0.04, with z along the axis of Vzz. These counts move charge from anions to cations, so they compare only between sites with like neighbours, and to about 0.03 electron. A positive imbalance makes Vzz more positive, but uneven p orbitals, which aren't counted, often outweigh it.", "The gradient at Ir1 and Ir2 is less sure than the known error says.", "At Co1 and Co2, a coarser mesh of k-points may change the gradient by up to a quarter, or by 0.04 × 10²¹ V/m² where it is small."]}, "run_times": {"this_property": ["r²SCAN single point with electric field gradients (14 atoms, 1,024 k-points, spin-polarised): 28 s on 16 vCPUs (Intel Xeon).", "r²SCAN single point with electric field gradients on a coarser k-mesh as a check (14 atoms, 676 k-points, spin-polarised): 2.5 min on 4 vCPUs (Intel Xeon).", "r²SCAN single point (14 atoms, 800 k-points, spin-polarised): 67 s on 16 vCPUs (AMD EPYC).", "Together these used 35 vCPU-minutes."]}}